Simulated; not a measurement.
{"material": "amorphous ZrO₂", "defect": "interstitial Au", "method": "These results are calculated by density functional theory, in the hybrid HSE06 unless a key names another functional. The film is modelled by 6 periodic cells, with no surface, which were chosen from 12 for a low energy and a wide gap. First the learned potential PET-MAD-S 1.6 quenched them from the melt at about 70 K/ps, with springs to keep hot anions from pairing. r²SCAN then aged each by keeping whichever of over 100 local disturbances lowered it, and r²SCAN+rVV10 relaxed it to zero stress. Plain r²SCAN then relaxed its atoms once more. Each site is a random hollow of a cell. The film only relaxes about the defect, and isn't melted or annealed with it, so an impurity that was there during growth may be bonded otherwise. The search can move the defect by a bond or more, and to another place at each charge. Our plane-wave PAW DFT code relaxed each charge at fixed volume and spin, first in r²SCAN (500 eV) from distorted starts and from the neighbouring charges' structures, and then in HSE06 (450 eV) from the best of those, at Γ. Spin–orbit coupling and zero-point motion are left out. Charged cells have Kumagai and Oba's correction, and vertical levels that of Gake et al., both in our own code, with the film's dielectric constants from perturbation theory in r²SCAN, at Γ in one to three of its cells.", "known_error": "In our tests, mostly on vacancies, H and main-group guests in oxides and nitrides, a site's thermodynamic level in HSE06 moved by 0.05 eV in VASP at the same structures (root mean square), by 0.2 in a cell four times as large, and by 0.2 with 60% more starts, which moved a mean of six sites by 0.1. Most hardly moved, and a few by 1 eV or more. Those starts moved HSE06's vertical levels by 0.4 eV, and formation energies in both HSE06 and r²SCAN by 0.2, apart from two sites in Si₃N₄. Where we compared them, HSE06's gaps of such cells lay from about 1.5 eV under measured ones (SiO₂ and AlN) to about 1 over (Nb₂O₅), so whether a level near an edge is in a real film's gap isn't settled.", "check_against_measurements": "In HSE06, eleven vertical levels in amorphous oxides were 0.9 eV from measured absorption, photoemission and detrapping energies (root mean square), which misses our bar of 0.6, though an absorption also has the attraction that these leave out. The error in a change was 1.2 eV, against 2.1 for predicting none. HSE06's thermodynamic levels in two silicate glasses failed against redox potentials in melts: under 80% of pairs were in order, and changes were worse than predicting none. A melt compensates each charge and these cells don't, and the errors follow the defect's charge, by about 1 eV for each unit.", "definitions": "A level is the Fermi level at which two relaxed charges are equal in energy, whatever barrier lies between them. A vertical level keeps the atoms of its first charge, and has no attraction between electron and hole. Each method's edges are its own highest filled and lowest empty levels of the same cell with nothing added. They can be tail states, and they and the film's own traps can lie on the miscoordinated atoms that a fast quench leaves. U is the level at which a charge gains an electron less that at which it loses one. It is given only at sites where every carrier is on or beside the defect, and the spin on the Au changes in both steps with no bond between anions made or broken, so its mean needn't be the difference of the mean levels. A carrier counts as spread if under about half of it lies in a sphere of 15 atoms' volume. So small a cell can't hold a shallow, hydrogen-like state. A state with no unpaired electron is spin-restricted. Each method has its own state of each charge, which is the lowest that it found, except that one with a spread carrier has to be 0.7 eV lower to count, and one with a carrier trapped elsewhere 0.5 eV. Charges that weren't tried can be lower, as the film itself can trap further carriers. A bond is any contact within 0.45 Å of the covalent radii's sum that no third atom bridges at over 80°. Formation energies have the Fermi level at the method's own valence edge, and exchange atoms with fcc Au. They leave out what the glass itself gained, where undoing the defect shows a gain. If the Au held all the change, its formal valence would be the charge. An atom's spin or share is that in its Voronoi cell.", "charges_tried": ["+3", "+2", "+1", "0", "−1"], "site": "3 of 6", "place_angstrom": [6.62, 7.02, 5.33], "the_host_cells_atoms_by_number_of_bonds_in_r2scan": {"O": {"2": 2, "3": 44, "4": 26}, "Zr": {"5": 1, "6": 14, "7": 17, "8": 4}}, "structure_before_relaxing_made_from_the_r2scan_host": {"lattice_angstrom": [[10.934, -0.122, 0.162], [-0.114, 11.28, 0.072], [0.161, 0.07, 10.862]], "positions_angstrom": {"O1": [3.13, 9.31, 3.2], "O2": [2.6, 5.38, 9.8], "O3": [5.47, 4.79, 5.38], "O4": [10.8, 6.61, 10.31], "O5": [4.55, 7.03, 3.26], "O6": [2.62, 10.76, 8.12], "O7": [4.6, 0.75, 9.43], "O8": [3.43, 4.46, 2.07], "O9": [6.38, 7.21, 7.99], "O10": [10.29, 1.44, 11.53], "O11": [7.09, 6.42, 3.68], "O12": [6.81, 1.28, 4.74], "O13": [9.45, -0.11, 6.65], "O14": [0.7, 9.49, 3.93], "O15": [7.52, 9.7, 7.96], "O16": [8.4, 7.69, 9.93], "O17": [2.09, 2.19, 8.44], "O18": [2.09, 0.56, 2.9], "O19": [9.95, 2.79, 7.47], "O20": [8.09, 10.7, 4.19], "O21": [4.83, 9.09, 8.9], "O22": [7.8, 10.85, 10.19], "O23": [1.36, 7.56, 6.01], "O24": [4.35, 2.72, 0.36], "O25": [3.5, 4.63, 7.32], "O26": [9.49, 7.07, 3.08], "O27": [10.01, 9.75, 10.71], "O28": [7.24, 2.45, 10.12], "O29": [2.85, 8.97, 0.73], "O30": [9.56, 6.37, 6.43], "O31": [8.59, 5.69, 1.14], "O32": [11.3, 3.45, 9.98], "O33": [6.01, 9.33, 2.89], "O34": [0.92, 5.54, 1.14], "O35": [10.4, 11.09, 2.65], "O36": [4.42, 11.37, 4.52], "O37": [10.81, 5.21, 4.39], "O38": [1.76, 3.09, 3.58], "O39": [4.76, 0.81, 1.92], "O40": [8.69, 3.93, 5.16], "O41": [4.44, 7.04, 6.27], "O42": [0.84, 10.7, 6.16], "O43": [-0.87, 3.77, 2.12], "O44": [10.79, 1.36, 4.8], "O45": [3.03, 5.32, 4.55], "O46": [4.48, 3.01, 3.83], "O47": [6.97, 3.86, 3.37], "O48": [7.43, 1.69, 7.17], "O49": [7.08, 4.29, 7.31], "O50": [3.61, 6.7, 0.73], "O51": [1.58, 7.08, 3.39], "O52": [0.49, 8.33, 1.2], "O53": [8.52, -2.15, 1.88], "O54": [2.6, 1.38, 5.91], "O55": [9.32, 8.7, 5.12], "O56": [7.27, 0.68, 1.59], "O57": [3.28, 9.25, 5.98], "O58": [-0.09, 0.63, 8.6], "O59": [2.0, -0.06, 10.96], "O60": [5.85, 5.12, 1.22], "O61": [8.75, 4.98, 9.45], "O62": [4.89, 2.57, 6.55], "O63": [2.16, 8.43, 9.18], "O64": [5.61, 5.13, 9.49], "O65": [1.75, 2.48, 11.95], "O66": [5.15, 10.12, 0.27], "O67": [11.18, 5.35, 8.0], "O68": [6.61, 9.12, 5.47], "O69": [5.36, 10.92, 7.0], "O70": [6.27, 7.72, 11.27], "O71": [10.48, 8.63, 8.12], "O72": [1.26, 3.57, 6.27], "Zr73": [6.75, 3.14, 5.47], "Zr74": [9.7, 6.71, 8.46], "Zr75": [10.09, 10.6, 4.74], "Zr76": [8.11, 3.04, 8.47], "Zr77": [9.52, 7.8, 0.93], "Zr78": [0.22, 1.96, 2.57], "Zr79": [1.01, 1.56, 10.16], "Zr80": [1.61, 5.07, 3.0], "Zr81": [6.15, 0.06, 3.25], "Zr82": [8.96, -0.27, 1.03], "Zr83": [0.53, 1.47, 6.7], "Zr84": [10.26, 4.59, 0.39], "Zr85": [1.49, 9.95, 1.99], "Zr86": [1.77, 4.26, 8.33], "Zr87": [3.31, 3.48, 5.48], "Zr88": [4.24, 4.82, 10.97], "Zr89": [5.41, 5.53, 7.36], "Zr90": [6.99, 5.89, -0.26], "Zr91": [7.69, 8.39, 3.82], "Zr92": [8.64, 5.02, 3.35], "Zr93": [4.13, 0.97, 7.46], "Zr94": [3.44, 10.21, 9.93], "Zr95": [5.26, 5.06, 3.3], "Zr96": [5.36, 8.72, 6.94], "Zr97": [4.59, 8.38, 1.72], "Zr98": [3.38, 2.28, 2.22], "Zr99": [1.96, 7.23, 10.82], "Zr100": [10.34, 4.45, 6.24], "Zr101": [7.32, 11.15, 6.26], "Zr102": [2.62, 10.86, 4.73], "Zr103": [10.79, 7.36, 4.73], "Zr104": [9.37, 10.25, 8.75], "Zr105": [3.12, 7.51, 4.69], "Zr106": [1.57, 9.12, 7.35], "Zr107": [6.62, 9.15, 9.83], "Zr108": [5.93, 1.19, 10.98], "Au109": [6.62, 7.02, 5.33]}}, "gap_in_hse06_ev": 5.15, "gap_in_r2scan_ev": 3.99, "levels": [{"charges": "+3/+2", "above_valence_edge_in_hse06_ev": 2.23, "below_conduction_edge_in_hse06_ev": 2.92, "above_valence_edge_in_r2scan_ev": 1.4}, {"charges": "+2/+1", "above_valence_edge_in_hse06_ev": 1.34, "below_conduction_edge_in_hse06_ev": 3.8, "above_valence_edge_in_r2scan_ev": 0.61}, {"charges": "+1/0", "above_valence_edge_in_hse06_ev": 4.25, "below_conduction_edge_in_hse06_ev": 0.9, "above_valence_edge_in_r2scan_ev": 3.26}, {"charges": "0/−1", "above_valence_edge_in_hse06_ev": 3.02, "below_conduction_edge_in_hse06_ev": 2.13, "above_valence_edge_in_r2scan_ev": 2.12}, {"charges": "+3/+1", "above_valence_edge_in_hse06_ev": 1.78, "below_conduction_edge_in_hse06_ev": 3.36, "above_valence_edge_in_r2scan_ev": 1.01}, {"charges": "+1/−1", "above_valence_edge_in_hse06_ev": 3.63, "below_conduction_edge_in_hse06_ev": 1.51, "above_valence_edge_in_r2scan_ev": 2.69}], "vertical_levels": [{"from_charge": "+3", "to_charge": "+2", "above_valence_edge_in_hse06_ev": 3.67, "below_conduction_edge_in_hse06_ev": 1.47}, {"from_charge": "+2", "to_charge": "+3", "above_valence_edge_in_hse06_ev": 0.65, "below_conduction_edge_in_hse06_ev": 4.5}, {"from_charge": "+2", "to_charge": "+1", "above_valence_edge_in_hse06_ev": 3.45, "below_conduction_edge_in_hse06_ev": 1.69}, {"from_charge": "+1", "to_charge": "+2", "above_valence_edge_in_hse06_ev": -0.13, "below_conduction_edge_in_hse06_ev": 5.27, "notes_on_hse06": ["Here it lies within the valence band."]}, {"from_charge": "0", "to_charge": "+1", "above_valence_edge_in_hse06_ev": 2.47, "below_conduction_edge_in_hse06_ev": 2.68}, {"from_charge": "0", "to_charge": "−1", "above_valence_edge_in_hse06_ev": 4.31, "below_conduction_edge_in_hse06_ev": 0.84}, {"from_charge": "−1", "to_charge": "0", "above_valence_edge_in_hse06_ev": 1.97, "below_conduction_edge_in_hse06_ev": 3.17}], "u_by_charge_in_hse06_ev": {"+2": -0.88, "+1": 2.91, "0": -1.23}, "states_in_hse06": [{"charge": "+3", "unpaired_electrons": 0, "carriers": "on or beside the defect", "lowest_of_the_charges_tried_at_fermi_levels": "below 1.78 eV", "formation_energy_in_r2scan_ev": -2.36, "correction_included_in_hse06_ev": 1.61, "bonds_of_the_added_Au": "O at 1.96, O at 1.96, O at 1.97, O at 2.00 Å", "unpaired_electrons_tried_in_either_method": [0, 2], "starts": {"HSE06": 1, "r²SCAN": 17}, "largest_force_ev_per_angstrom": 0.025, "relaxed_positions_of_atoms_that_moved_over_0.15_angstrom": {"O9": [6.53, 7.15, 7.65], "O14": [0.57, 9.52, 3.79], "O20": [8.01, 10.55, 4.31], "O21": [4.92, 8.92, 8.96], "O23": [1.26, 7.62, 5.86], "O26": [9.46, 7.2, 2.94], "O30": [9.26, 6.23, 6.77], "O35": [10.21, 11.19, 2.72], "O41": [4.27, 7.01, 6.43], "O43": [-0.75, 3.78, 2.22], "O51": [1.69, 7.03, 3.27], "O53": [8.44, -2.08, 1.75], "O55": [9.27, 8.49, 5.16], "O64": [5.64, 5.32, 9.49], "O68": [6.63, 8.88, 5.6], "Zr74": [9.79, 6.67, 8.68], "Zr91": [7.65, 8.43, 3.6], "Zr96": [5.12, 8.8, 6.98], "Zr103": [10.94, 7.45, 4.39], "Au109": [7.94, 7.62, 6.36]}}, {"charge": "+2", "unpaired_electrons": 1, "carriers": "on or beside the defect", "formation_energy_in_r2scan_ev": -0.96, "correction_included_in_hse06_ev": 0.94, "bonds_of_the_added_Au": "O at 2.08, O at 2.09, O at 2.16, O at 2.17 Å", "atoms_with_most_spin": [{"atom": "Au109", "spin": 0.49}, {"atom": "O68", "spin": 0.14, "from_the_added_atom_angstrom": 2.2, "bonds": "Zr at 2.01, Au at 2.16, Zr at 2.22, Zr at 2.47 Å"}, {"atom": "O9", "spin": 0.13, "from_the_added_atom_angstrom": 2.1, "bonds": "Au at 2.09, Zr at 2.10, Zr at 2.22, Zr at 2.79 Å"}, {"atom": "O55", "spin": 0.11, "from_the_added_atom_angstrom": 2.2, "bonds": "Zr at 2.07, Au at 2.17, Zr at 2.18, Zr at 2.20 Å"}], "unpaired_electrons_tried_in_either_method": [1], "starts": {"HSE06": 1, "r²SCAN": 15}, "largest_force_ev_per_angstrom": 0.035, "relaxed_positions_of_atoms_that_moved_over_0.15_angstrom": {"O68": [6.56, 8.99, 5.53], "Zr74": [9.81, 6.67, 8.61], "Zr96": [5.13, 8.83, 6.94], "Zr103": [10.86, 7.38, 4.6], "Au109": [7.91, 7.61, 6.5]}}, {"charge": "+1", "unpaired_electrons": 0, "carriers": "on or beside the defect", "lowest_of_the_charges_tried_at_fermi_levels": "above 1.78 eV and below 3.63 eV", "formation_energy_in_r2scan_ev": -0.35, "correction_included_in_hse06_ev": 0.4, "bonds_of_the_added_Au": "O at 2.00, O at 2.01, Zr at 2.70 Å", "unpaired_electrons_tried_in_either_method": [0, 2], "starts": {"HSE06": 1, "r²SCAN": 15}, "largest_force_ev_per_angstrom": 0.047, "relaxed_positions_of_atoms_that_moved_over_0.15_angstrom": {"O9": [6.22, 7.33, 7.98], "O30": [9.71, 6.44, 6.38], "O49": [6.94, 4.24, 7.38], "Zr74": [9.85, 6.69, 8.6], "Zr96": [5.18, 8.86, 6.88], "Au109": [7.83, 6.98, 6.84]}}, {"charge": "0", "unpaired_electrons": 1, "carriers": "on or beside the defect", "formation_energy_in_r2scan_ev": 2.91, "bonds_of_the_added_Au": "O at 2.20, O at 2.38, Zr at 2.86, Zr at 2.92, Zr at 3.06 Å", "atoms_with_most_spin": [{"atom": "Au109", "spin": 0.35}, {"atom": "O9", "spin": 0.2, "from_the_added_atom_angstrom": 2.4, "bonds": "Zr at 2.15, Zr at 2.23, Au at 2.38, Zr at 2.38, Zr at 2.73 Å"}], "other_minima": [{"uncorrected_energy_over_this_in_hse06_ev": 0.09, "unpaired_electrons": 1}], "unpaired_electrons_tried_in_either_method": [1], "starts": {"HSE06": 2, "r²SCAN": 13}, "largest_force_ev_per_angstrom": 0.047, "relaxed_positions_of_atoms_that_moved_over_0.15_angstrom": {"O9": [6.19, 7.27, 8.36], "O21": [4.79, 9.23, 8.83], "O30": [9.76, 6.4, 6.42], "O68": [6.49, 9.34, 5.35], "Au109": [7.64, 6.98, 6.5]}}, {"charge": "−1", "unpaired_electrons": 0, "carriers": "on or beside the defect", "lowest_of_the_charges_tried_at_fermi_levels": "above 3.63 eV", "formation_energy_in_r2scan_ev": 5.03, "correction_included_in_hse06_ev": -0.26, "bonds_of_the_added_Au": "O at 2.31, Zr at 2.79, Zr at 2.80, Zr at 2.93 Å", "unpaired_electrons_tried_in_either_method": [0], "starts": {"HSE06": 1, "r²SCAN": 12}, "largest_force_ev_per_angstrom": 0.012, "relaxed_positions_of_atoms_that_moved_over_0.15_angstrom": {"O9": [6.18, 7.16, 8.73], "O11": [7.06, 6.44, 3.49], "O21": [4.8, 9.22, 8.8], "O30": [9.81, 6.39, 6.39], "O41": [4.4, 7.12, 6.46], "O64": [5.6, 4.89, 9.49], "O68": [6.41, 9.48, 5.27], "Zr90": [6.91, 5.96, -0.4], "Zr96": [5.51, 8.75, 6.93], "Au109": [7.58, 6.96, 6.37]}}]}